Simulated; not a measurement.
{"formula": "Y3GeOS", "space_group": "P2_1/m", "property": "electric field gradients and quadrupole couplings", "method": {"name": "r²SCAN", "program": "dft", "known_error": "In our tests on 74 crystals, 83 quadrupole couplings of various elements lay typically 10% from the measured ones, and within 25% four times in five, though small ones can be far off."}, "notes": ["The gradients are for atoms at rest. Vzz is the tensor's principal value of largest size. A coupling is the size of eQVzz/h, for the isotope's tabulated quadrupole moment Q (Stone, IAEA, INDC(NDS)-0833, 2021). A site's number counts its element's sites in the structure's order."], "caution": "Some of these results are doubtful; see the notes after them.", "values": {"sites": {"Y1": {"Vzz_1e21_V_per_m2": 9.8, "asymmetry": 0.06}, "Y2": {"Vzz_1e21_V_per_m2": -7.9, "asymmetry": 0.13}, "Y3": {"Vzz_1e21_V_per_m2": -7.92, "asymmetry": 0.01}, "Ge": {"Vzz_1e21_V_per_m2": 5.99, "asymmetry": 0.2, "isotope": "73Ge", "quadrupole_coupling_size_MHz": 28.4, "highest_NQR_line_MHz": 4.71}, "O": {"Vzz_1e21_V_per_m2": 0.44, "asymmetry": 0.11, "Vzz_axis": "towards a neighbouring Y", "isotope": "17O", "quadrupole_coupling_size_MHz": 0.274, "highest_NQR_line_MHz": 0.082}, "S": {"Vzz_1e21_V_per_m2": 0.55, "asymmetry": 0.36, "isotope": "33S", "quadrupole_coupling_size_MHz": 0.93, "highest_NQR_line_MHz": 0.475}}}, "structure": {"cell": {"a": 8.164, "b": 3.933, "c": 8.581, "beta": 100.99}, "sites": [["Y", "2e", 0.0928, 0.25, 0.3285], ["Y", "2e", 0.3246, 0.25, 0.9903], ["Y", "2e", 0.5999, 0.25, 0.355], ["Ge", "2e", 0.6685, 0.25, 0.7122], ["O", "2e", 0.5975, 0.25, 0.0932], ["S", "2e", 0.1511, 0.25, 0.6591]], "relaxed_in": "r²SCAN", "starting_structure": "a calculated one from the Alexandria database"}, "ground_state": {"method": "r²SCAN", "program": "dft", "energy_above_hull_meV_per_atom": 87, "magnetic_order": "none"}, "notes_on_the_results": {"notes": ["By Löwdin's projections, O's p orbital along the axis of Vzz holds 1.66 electrons, and the two across it 1.66 each on average. These counts move charge from anions to cations, so they compare only between sites with like neighbours, and to about 0.03 electron. In our tests an imbalance of under 0.2 electron followed the gradient poorly.", "At Y1, Y2, Y3, Ge and S, a coarser mesh of k-points may change the gradient by up to a quarter, or by 0.04 × 10²¹ V/m² where it is small."]}, "run_times": {"this_property": ["r²SCAN single point with electric field gradients, 2 runs (12 atoms): 17 s (672 k-points) and 17 s (336 k-points) on 16 vCPUs.", "r²SCAN single point (12 atoms, 336 k-points): 22 s on 16 vCPUs (Intel Xeon).", "Together these used 15 vCPU-minutes."]}}